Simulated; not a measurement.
{"formula": "Sr2RhRuO8", "space_group": "P1", "property": "infrared spectrum", "method": {"name": "r²SCAN, from the harmonic vibrations at Γ and the Born charges, with those charges from Berry phases, and with the electronic permittivity in HSE06", "program": "dft", "known_error": "In our tests of r²SCAN on 200 measured infrared and Raman lines of 41 crystals, half of the frequencies were within 1.6% and nine in ten within 7%, soft ones worst, but no intensity was compared with a measurement; none of those tests was on a magnet."}, "notes": ["In our tests HSE06's electronic permittivity was 5% below the measured one in MnO, and 7 to 25% below PBEsol+U's in four oxides.", "By symmetry, the optical modes are 33A, seen in both Raman and infrared spectra.", "Only a few kinds of bond are examined in naming a mode's motion, so it may also stretch others.", "The lines are at their harmonic, transverse frequencies. Stability away from Γ wasn't calculated. Intensities are areas, averaged over directions and for a mole of the formula as it's written. A relative one has the largest as 100. Only the main shares of the kinetic energy are given.", "The remaining notes are on the crystal's structure and ground state.", "The ground state leaves out spin–orbit coupling, which is strong on Rh and Ru, and can change or remove the moments, and with them the order and any gap.", "r²SCAN can choose the wrong magnetic order, or give one to a crystal that really has none."], "caution": "Some of these results are doubtful; see the notes after them.", "structure": {"cell": {"a": 5.275, "b": 5.995, "c": 6.172, "alpha": 76.57, "beta": 68.54, "gamma": 75.9}, "sites": [["Sr", "1a", 0, 0, 0], ["Sr", "1a", 0.2584, 0.3503, 0.3197], ["Rh", "1a", 0.6307, 0.1909, 0.656], ["Ru", "1a", 0.6192, 0.6839, 0.6522], ["O", "1a", 0.3992, 0.5248, 0.5922], ["O", "1a", 0.4082, 0.1596, 0.9731], ["O", "1a", 0.4079, 0.9822, 0.6015], ["O", "1a", 0.4633, 0.6384, 0.9607], ["O", "1a", 0.8001, 0.234, 0.3279], ["O", "1a", 0.8384, 0.8858, 0.7083], ["O", "1a", 0.8665, 0.3596, 0.7115], ["O", "1a", 0.8716, 0.6943, 0.3662]], "relaxed_in": "r²SCAN", "starting_structure": "a calculated one from the Alexandria database"}, "values": {"infrared_active_lines": 33, "strongest_line_cm-1": 556, "its_intensity_km_per_mol": 1823, "total_intensity_km_per_mol": 11084, "highest_polar_longitudinal_frequency_cm-1": 819, "lines": [{"frequency_cm-1": 98, "symmetry": "A", "relative_intensity": 2, "raman_active": true, "kinetic_energy": "Sr 47%, O 30%, Rh 15%"}, {"frequency_cm-1": 111, "symmetry": "A", "relative_intensity": 2, "raman_active": true, "kinetic_energy": "Sr 54%, O 31%"}, {"frequency_cm-1": 124, "symmetry": "A", "relative_intensity": 3, "raman_active": true, "kinetic_energy": "Sr 75%, O 21%"}, {"frequency_cm-1": 136, "symmetry": "A", "relative_intensity": 1, "raman_active": true, "kinetic_energy": "Sr 58%, O 28%"}, {"frequency_cm-1": 143, "symmetry": "A", "relative_intensity": 6, "raman_active": true, "kinetic_energy": "Sr 52%, O 27%, Ru 20%"}, {"frequency_cm-1": 147, "symmetry": "A", "relative_intensity": 5, "raman_active": true, "kinetic_energy": "Sr 84%"}, {"frequency_cm-1": 155, "symmetry": "A", "relative_intensity": 9, "raman_active": true, "kinetic_energy": "O 56%, Rh 22%"}, {"frequency_cm-1": 174, "symmetry": "A", "relative_intensity": 18, "raman_active": true, "kinetic_energy": "Sr 64%, O 17%"}, {"frequency_cm-1": 185, "symmetry": "A", "relative_intensity": 35, "raman_active": true, "kinetic_energy": "O 37%, Rh 26%, Ru 23%"}, {"frequency_cm-1": 195, "symmetry": "A", "relative_intensity": 14, "raman_active": true, "kinetic_energy": "O 37%, Rh 33%, Ru 20%"}, {"frequency_cm-1": 210, "symmetry": "A", "relative_intensity": 5, "raman_active": true, "kinetic_energy": "O 80%"}, {"frequency_cm-1": 232, "symmetry": "A", "relative_intensity": 2, "raman_active": true, "kinetic_energy": "O 74%"}, {"frequency_cm-1": 259, "symmetry": "A", "relative_intensity": 80, "raman_active": true, "kinetic_energy": "O 57%, Ru 31%"}, {"frequency_cm-1": 264, "symmetry": "A", "relative_intensity": 26, "raman_active": true, "kinetic_energy": "O 87%"}, {"frequency_cm-1": 276, "symmetry": "A", "relative_intensity": 13, "raman_active": true, "kinetic_energy": "O 85%"}, {"frequency_cm-1": 308, "symmetry": "A", "relative_intensity": 2, "raman_active": true, "kinetic_energy": "O 89%"}, {"frequency_cm-1": 322, "symmetry": "A", "relative_intensity": 7, "raman_active": true, "kinetic_energy": "O 91%"}, {"frequency_cm-1": 357, "symmetry": "A", "relative_intensity": 9, "raman_active": true, "kinetic_energy": "O 84%"}, {"frequency_cm-1": 376, "symmetry": "A", "relative_intensity": 26, "raman_active": true, "kinetic_energy": "O 98%", "motion": "stretches Rh–O"}, {"frequency_cm-1": 388, "symmetry": "A", "relative_intensity": 5, "raman_active": true, "kinetic_energy": "O 91%"}, {"frequency_cm-1": 402, "symmetry": "A", "relative_intensity": 4, "raman_active": true, "kinetic_energy": "O 94%"}, {"frequency_cm-1": 421, "symmetry": "A", "relative_intensity": 2, "raman_active": true, "kinetic_energy": "O 98%"}, {"frequency_cm-1": 450, "symmetry": "A", "relative_intensity": 3, "raman_active": true, "kinetic_energy": "O 98%"}, {"frequency_cm-1": 468, "symmetry": "A", "relative_intensity": 1, "raman_active": true, "kinetic_energy": "O 93%", "motion": "stretches Rh–O"}, {"frequency_cm-1": 483, "symmetry": "A", "relative_intensity": 26, "raman_active": true, "kinetic_energy": "O 96%", "motion": "stretches Ru–O"}, {"frequency_cm-1": 556, "symmetry": "A", "relative_intensity": 100, "raman_active": true, "kinetic_energy": "O 91%", "motion": "stretches Rh–O"}, {"frequency_cm-1": 570, "symmetry": "A", "relative_intensity": 10, "raman_active": true, "kinetic_energy": "O 93%", "motion": "stretches Rh–O"}, {"frequency_cm-1": 608, "symmetry": "A", "relative_intensity": 59, "raman_active": true, "kinetic_energy": "O 81%, Rh 19%", "motion": "stretches Rh–O"}, {"frequency_cm-1": 622, "symmetry": "A", "relative_intensity": 36, "raman_active": true, "kinetic_energy": "O 92%", "motion": "stretches Ru–O"}, {"frequency_cm-1": 649, "symmetry": "A", "relative_intensity": 17, "raman_active": true, "kinetic_energy": "O 82%", "motion": "stretches Ru–O"}, {"frequency_cm-1": 672, "symmetry": "A", "relative_intensity": 3, "raman_active": true, "kinetic_energy": "O 100%", "motion": "stretches Rh–O"}, {"frequency_cm-1": 734, "symmetry": "A", "relative_intensity": 66, "raman_active": true, "kinetic_energy": "O 82%, Ru 17%", "motion": "stretches Ru–O"}, {"frequency_cm-1": 785, "symmetry": "A", "relative_intensity": 10, "raman_active": true, "kinetic_energy": "O 96%", "motion": "stretches Ru–O"}]}, "ground_state": {"method": "r²SCAN", "program": "dft", "energy_above_hull_meV_per_atom": 117, "magnetic_order": "antiferromagnetic"}, "notes_on_the_results": {"notes": ["The second strongest line, at 259 cm⁻¹, is 80% as strong as the strongest, so a small error could make them change places.", "The Born charges, as means over directions and each element's atoms, are 2.87 for Sr, 3.36 for Rh, 6.55 for Ru and −1.96 for O. A line's dipole needn't follow from the mean Born charges, since their principal values run from 2.16 to 3.62 for Sr, from 1.39 to 4.84 for Rh, from 3.31 to 12.09 for Ru and from −5.43 to −0.52 for O.", "The remaining notes are on the crystal's structure and ground state.", "The crystal's relaxation began in space group P-1 with 12 atoms in the primitive cell, and didn't keep that symmetry.", "Against the structure on which the magnetic orders were first compared, the lowest one's relaxation strains the crystal by up to 1.7% and shifts atoms by up to 0.24 Å.", "Without a U, the gap in r²SCAN of a compound with moments on an open d shell can be several times too narrow."]}, "run_times": {"this_property": ["r²SCAN finite-difference Γ-point phonons with their ground state (24 atoms, 112 k-points, spin-polarised): 43 min on 16 vCPUs (Intel Xeon).", "r²SCAN single point with Berry-phase polarisation, 73 runs (24 atoms, 175 k-points, spin-polarised): 26 s to 5.2 min each on 16 vCPUs, summing to 2.3 h.", "HSE06 single point (24 atoms, 30 k-points, spin-polarised): 1.9 min on 16 vCPUs (Intel Xeon).", "HSE06 DFPT permittivity and Born charges with their ground state (24 atoms, 30 k-points, further k-points of its own for the field's response, spin-polarised): 27 min on 32 vCPUs (Intel Xeon).", "Together these used 63 vCPU-hours."]}}